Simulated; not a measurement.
{"material": "amorphous SiO₂/largely crystalline HfO₂ with an oxide layer of 50% Nb and 50% Zr", "family": "dipole layers between amorphous silica and largely crystalline hafnia", "design": {"dopant": "Nb", "codopant": "Zr", "share": 50}, "added_cations_1e14_per_cm2": {"Nb": 3.63, "Zr": 3.63}, "method": "Learned potentials made this structure. NEP89 quenched the two films, and PET-MAD relaxed them, and then, with every mass set to 25 u, melted the middle of the stack at 5000 K, held it at 3200 K for 4.5 ps, cooled it to 1400 K in 9 ps and then to 100 K, and relaxed it. r²SCAN at 500 eV (PAW, Γ point, dipole correction) then relaxed it for up to 12 steps, towards 0.12 eV/Å. Atoms tagged 0 stayed where the potentials put them, and those tagged 2 moved as one body. The undoped stacks' and crystalline oxides' values were calculated beforehand in the DFT code, with the same PAW files. A threshold shift is the vacuum step of a blank, which is the same stack with a layer of HfO₂, less this stack's.", "check_against_measurements": "This method missed its check: for six elements, differences between mean shifts were 0.32 V off, where 0.25 was allowed and predicting no change gives 0.44. That supports a large change's direction, and not its size. The other quantities are unchecked. No measured shift was compared for Nb. No measured shift was compared for Zr.", "limits": "There is no silicon channel, gate metal or fixed charge, and the layer was put at the interface by hand. The potentials have no explicit long-range electrostatics. PET-MAD's energies favour large dipoles more than r²SCAN's do, so it probably exaggerates differences between layers. The slab's free faces can set its gap. The melt's height is fixed by an assumed volume for each oxide, which the added thickness mostly repeats.", "note": "This is one small glass. Its step scatters from glass to glass by 0.6 to 1.2 V, depending on the layer, so only the mean of many is a prediction. A state's shares are as the DFT code divides it among the atoms, and another division would give other shares.", "zero_of_the_shifts": "The blank only adds HfO₂ to HfO₂, which should shift nothing, yet its vacuum step lies 0.26 ± 0.05 V from that of the stack with no layer, for an unknown cause. So the zero of these shifts is unsure by about that much, and those from the blank were mostly more negative than the measured ones. This layer's mean shift is negative from the blank and positive from the stack with no layer, so the calculation doesn't show which way it moves a threshold.", "threshold_shift_of_all_cells_V": {"mean": -0.132, "standard_error": 0.067, "cells": 126, "mean_from_the_stack_with_no_layer": 0.133}, "r2SCAN": {"vacuum_step_hafnia_less_silica_eV": -0.137, "slab_gap_eV": 2.78, "highest_filled_state_shares": {"O": 0.95, "Si": 0.0, "Hf": 0.05, "Zr": 0.0, "Nb": 0.0}, "lowest_empty_state_shares": {"O": 0.32, "Si": 0.02, "Hf": 0.0, "Zr": 0.02, "Nb": 0.64}, "threshold_shift_V": -1.202, "largest_force_left_eV_per_angstrom": 0.188, "dopants": {"Nb": {"effective_coordination_number": 4.43, "oxygen_bond_angstrom": 1.895, "share_of_its_oxygens_on_Si": 0.33, "share_of_its_oxygens_on_Hf": 0.28}, "Zr": {"effective_coordination_number": 5.01, "oxygen_bond_angstrom": 2.069, "share_of_its_oxygens_on_Si": 0.29, "share_of_its_oxygens_on_Hf": 0.41}}, "Si_O_Si_bridges": 43, "oxygens_on_one_Si": 10, "O_O_bonds": 0}, "structure_from_the_learned_potentials": {"cell_angstrom": [10.5, 10.5, 30.0], "elements": "O Si O O O O Si O O O Si O O O Si O O Si O Si O Si O O O Si O Si Si O Si Si O O O O Si O O O O O Si O O O O O Si Si Si Si O O O O O O O O Si O O Si Si Si O O Si O Si O Hf O O O Hf Hf Hf O O O Hf Hf O O O Hf Hf O O Hf O O O O Hf O O Hf Hf Hf O O O O O O Hf O Hf O O O O O Hf O Hf Hf O Hf O Hf O O O O O O Hf O Hf O O O O O Hf Hf O O O O O O Zr O O O O O Nb Zr O O O O O Zr Nb O O Zr O Nb O O Nb O", "tags": "10101111011001011011101010001011110111000010000100101010010000010110110022222221112212211212111112211222112221112121212121212121221122121211121111111111111111111111111111", "positions_angstrom": [[6.208, 9.325, 13.205], [9.276, 6.598, 8.998], [1.457, 10.185, 10.532], [2.996, 5.014, 5.281], [9.489, 0.46, 10.336], [8.327, 9.005, 11.629], [0.355, 5.665, 12.405], [0.221, 0.294, 12.788], [1.563, 6.036, 7.012], [8.62, 6.499, 10.498], [0.344, 0.602, 11.223], [9.256, 2.443, 7.565], [2.486, 1.594, 9.005], [3.089, 9.305, 13.077], [8.118, 1.306, 7.454], [8.281, 0.23, 13.677], [4.389, 5.21, 12.751], [5.619, 5.34, 8.552], [3.624, 0.954, 11.245], [2.827, 0.363, 9.999], [8.891, 2.916, 10.398], [3.418, 9.474, 7.535], [2.925, 4.588, 15.149], [8.483, 7.932, 8.479], [2.122, 7.462, 15.58], [4.455, 5.193, 5.984], [5.246, 6.572, 5.621], [1.819, 4.564, 6.348], [4.146, 2.028, 12.304], [4.248, 5.209, 7.642], [9.566, 8.529, 16.108], [0.01, 3.323, 10.357], [3.009, 3.038, 12.946], [0.235, 4.727, 11.125], [0.328, 7.123, 8.944], [6.908, 4.725, 12.202], [7.428, 10.121, 12.452], [4.835, 1.179, 13.48], [0.644, 3.569, 8.852], [4.739, 2.2, 7.698], [10.146, 8.079, 6.57], [4.772, 8.794, 6.959], [8.821, 7.485, 11.789], [6.522, 4.073, 8.033], [7.016, 1.912, 6.42], [3.622, 9.763, 9.138], [6.17, 6.789, 8.08], [7.159, 0.854, 11.42], [5.922, 2.996, 6.942], [5.887, 7.631, 6.706], [9.843, 0.1, 14.115], [8.675, 8.676, 7.054], [3.17, 0.257, 15.55], [8.685, 10.321, 7.103], [0.796, 2.169, 11.141], [0.257, 4.085, 6.245], [2.465, 3.141, 6.869], [9.846, 6.935, 16.029], [2.119, 8.528, 7.388], [7.323, 1.287, 8.869], [10.026, 3.853, 7.699], [3.101, 0.407, 6.802], [5.366, 3.873, 5.682], [5.395, 4.595, 11.603], [0.922, 7.451, 7.451], [8.17, 1.418, 10.262], [5.136, 3.02, 11.473], [9.201, 5.213, 8.099], [3.098, 4.545, 13.543], [5.351, 5.31, 10.154], [3.167, 1.871, 7.55], [7.318, 8.254, 6.216], [9.768, 2.437, 23.19], [8.413, 9.441, 24.65], [3.162, 5.937, 24.66], [8.412, 5.936, 24.651], [9.78, 5.936, 23.183], [7.111, 4.184, 24.289], [9.78, 9.438, 23.181], [1.726, 2.318, 20.897], [7.024, 9.413, 20.806], [6.739, 7.686, 18.948], [1.866, 7.686, 24.29], [7.118, 7.687, 24.281], [1.858, 3.994, 19.05], [8.354, 0.701, 22.7], [5.963, 2.439, 24.718], [0.404, 2.427, 19.444], [8.169, 7.656, 20.538], [3.104, 4.179, 22.709], [10.116, 9.134, 14.683], [1.858, 0.689, 24.297], [9.564, 5.872, 21.015], [4.318, 9.513, 20.988], [4.286, 7.626, 19.255], [1.755, 9.447, 20.768], [5.575, 9.411, 19.307], [0.71, 2.437, 24.719], [5.633, 4.184, 22.905], [6.104, 2.433, 18.605], [3.102, 4.062, 20.661], [4.528, 5.937, 23.187], [0.384, 4.184, 22.907], [5.972, 5.942, 24.71], [9.553, 2.475, 21.034], [9.735, 0.766, 19.139], [3.117, 7.689, 22.705], [5.632, 0.691, 22.905], [4.516, 2.438, 23.196], [1.749, 7.818, 18.741], [3.018, 0.711, 20.617], [4.327, 5.797, 21.01], [5.974, 9.436, 24.711], [6.87, 0.464, 18.825], [5.643, 7.689, 22.893], [1.78, 5.986, 20.688], [7.111, 0.69, 24.288], [7.084, 2.425, 20.44], [4.528, 9.439, 23.189], [0.293, 9.423, 19.224], [3.154, 2.44, 24.678], [2.846, 7.742, 20.623], [8.355, 4.178, 22.701], [8.218, 4.22, 20.5], [0.721, 5.94, 24.714], [9.533, 9.428, 20.948], [3.162, 9.44, 24.661], [4.22, 2.426, 21.16], [0.384, 0.691, 22.906], [3.103, 0.701, 22.71], [5.584, 5.912, 19.308], [6.846, 5.797, 15.024], [1.86, 4.184, 24.296], [8.405, 2.439, 24.669], [1.844, 0.582, 18.819], [0.395, 7.688, 22.897], [7.915, 8.648, 15.977], [8.368, 7.689, 22.696], [8.168, 0.642, 20.5], [0.433, 5.903, 19.24], [4.344, 5.945, 17.363], [0.72, 9.434, 24.712], [4.89, 8.361, 15.269], [4.579, 2.395, 17.021], [6.914, 4.376, 18.825], [7.956, 3.225, 14.346], [3.245, 7.651, 17.224], [9.71, 7.563, 19.171], [2.032, 2.378, 17.074], [9.869, 5.172, 13.624], [7.652, 2.418, 17.163], [7.947, 7.006, 13.09], [8.93, 2.684, 15.879], [3.167, 4.126, 17.33], [9.783, 4.16, 19.092], [10.254, 9.344, 17.276], [1.56, 5.607, 17.336], [4.426, 4.001, 19.044], [10.022, 1.248, 15.246], [0.942, 5.916, 15.492], [7.886, 5.018, 13.75], [4.407, 0.982, 19.084], [10.019, 4.068, 16.147], [6.696, 7.855, 14.726], [10.411, 7.204, 12.129], [3.279, 0.964, 17.328], [4.042, 9.506, 17.627], [1.8, 5.53, 13.14], [4.223, 9.936, 14.173], [7.033, 5.932, 20.8]]}, "structure_after_r2SCAN": {"cell_angstrom": [10.5, 10.5, 30.0], "elements": "O Si O O O O Si O O O Si O O O Si O O Si O Si O Si O O O Si O Si Si O Si Si O O O O Si O O O O O Si O O O O O Si Si Si Si O O O O O O O O Si O O Si Si Si O O Si O Si O Hf O O O Hf Hf Hf O O O Hf Hf O O O Hf Hf O O Hf O O O O Hf O O Hf Hf Hf O O O O O O Hf O Hf O O O O O Hf O Hf Hf O Hf O Hf O O O O O O Hf O Hf O O O O O Hf Hf O O O O O O Zr O O O O O Nb Zr O O O O O Zr Nb O O Zr O Nb O O Nb O", "tags": "10101111011001011011101010001011110111000010000100101010010000010110110022222221112212211212111112211222112221112121212121212121221122121211121111111111111111111111111111", "positions_angstrom": [[6.404, 9.262, 13.233], [9.276, 6.598, 8.998], [1.418, 10.106, 10.378], [2.996, 5.014, 5.281], [9.498, 0.422, 10.202], [8.523, 8.935, 11.671], [0.347, 5.47, 12.49], [0.269, 0.13, 12.655], [1.563, 6.036, 7.012], [8.689, 6.46, 10.511], [0.336, 0.515, 11.117], [9.256, 2.443, 7.565], [2.486, 1.594, 9.005], [3.329, 9.058, 13.227], [8.118, 1.306, 7.454], [8.471, 0.058, 13.778], [4.188, 5.095, 12.624], [5.619, 5.34, 8.552], [3.54, 0.812, 11.298], [2.797, 0.337, 9.98], [8.928, 2.9, 10.415], [3.418, 9.474, 7.535], [3.204, 4.411, 15.18], [8.483, 7.932, 8.479], [2.669, 7.327, 15.855], [4.455, 5.193, 5.984], [5.246, 6.572, 5.621], [1.819, 4.564, 6.348], [4.13, 1.883, 12.321], [4.248, 5.209, 7.642], [10.056, 8.461, 16.183], [0.06, 3.288, 10.364], [2.984, 2.838, 13.011], [0.442, 4.656, 11.122], [0.328, 7.123, 8.944], [6.727, 4.641, 12.32], [7.622, 10.05, 12.495], [4.904, 1.048, 13.449], [0.644, 3.569, 8.852], [4.739, 2.2, 7.698], [10.146, 8.079, 6.57], [4.772, 8.794, 6.959], [8.931, 7.385, 11.84], [6.522, 4.073, 8.033], [7.016, 1.912, 6.42], [3.622, 9.763, 9.138], [6.17, 6.789, 8.08], [7.321, 0.81, 11.496], [5.922, 2.996, 6.942], [5.887, 7.631, 6.706], [10.076, 0.073, 14.101], [8.675, 8.676, 7.054], [3.619, -0.046, 15.756], [8.685, 10.321, 7.103], [0.804, 2.077, 11.099], [0.257, 4.085, 6.245], [2.465, 3.141, 6.869], [10.285, 6.892, 15.861], [2.119, 8.528, 7.388], [7.323, 1.287, 8.869], [10.026, 3.853, 7.699], [3.101, 0.407, 6.802], [5.366, 3.873, 5.682], [5.289, 4.49, 11.582], [0.922, 7.451, 7.451], [8.206, 1.404, 10.255], [5.047, 2.904, 11.428], [9.201, 5.213, 8.099], [3.094, 4.346, 13.588], [5.341, 5.243, 10.144], [3.167, 1.871, 7.55], [7.318, 8.254, 6.216], [10.746, 2.134, 23.297], [9.391, 9.138, 24.758], [4.14, 5.634, 24.768], [9.39, 5.634, 24.759], [10.758, 5.633, 23.291], [8.089, 3.882, 24.397], [10.758, 9.136, 23.289], [2.666, 2.03, 20.867], [7.967, 9.109, 20.905], [7.671, 7.374, 19.079], [2.844, 7.384, 24.398], [8.095, 7.385, 24.389], [2.733, 3.881, 19.232], [9.332, 0.398, 22.807], [6.941, 2.136, 24.826], [1.331, 2.136, 19.396], [9.104, 7.377, 20.685], [4.082, 3.877, 22.816], [10.522, 9.225, 14.803], [2.836, 0.386, 24.405], [10.501, 5.55, 21.143], [5.263, 9.227, 21.037], [5.185, 7.294, 19.257], [2.669, 9.146, 20.904], [6.522, 9.067, 19.392], [1.688, 2.134, 24.827], [6.611, 3.882, 23.013], [6.847, 2.204, 18.916], [4.044, 3.788, 20.771], [5.506, 5.635, 23.295], [1.362, 3.882, 23.014], [6.95, 5.64, 24.817], [10.46, 2.171, 21.149], [10.589, 0.494, 19.245], [4.095, 7.387, 22.813], [6.61, 0.388, 23.013], [5.494, 2.136, 23.304], [2.626, 7.552, 18.846], [3.891, 0.402, 20.73], [5.283, 5.519, 21.144], [6.952, 9.133, 24.819], [7.618, 0.242, 19.032], [6.621, 7.386, 23.001], [2.725, 5.761, 20.864], [8.089, 0.387, 24.396], [7.978, 2.156, 20.609], [5.506, 9.136, 23.297], [1.136, 9.115, 19.303], [4.132, 2.137, 24.786], [3.777, 7.48, 20.713], [9.333, 3.876, 22.809], [9.172, 3.898, 20.65], [1.699, 5.638, 24.822], [10.468, 9.141, 21.054], [4.14, 9.138, 24.769], [5.2, 2.157, 21.242], [1.362, 0.389, 23.014], [4.081, 0.398, 22.818], [6.551, 5.636, 19.523], [7.106, 5.882, 15.19], [2.838, 3.882, 24.404], [9.383, 2.136, 24.776], [2.667, 0.143, 18.921], [1.373, 7.385, 23.004], [8.393, 8.619, 16.155], [9.346, 7.387, 22.804], [9.082, 0.382, 20.638], [1.328, 5.597, 19.444], [4.839, 5.702, 17.235], [1.698, 9.132, 24.82], [5.324, 8.258, 15.367], [5.043, 2.249, 16.983], [7.794, 4.097, 19.031], [7.879, 3.208, 14.62], [4.069, 7.54, 17.277], [10.598, 7.252, 19.302], [2.523, 2.131, 17.472], [9.658, 4.816, 13.356], [8.213, 2.175, 17.308], [8.018, 6.909, 13.101], [9.227, 2.687, 15.89], [3.813, 3.949, 17.407], [10.658, 3.837, 19.196], [10.852, 9.067, 17.407], [1.987, 5.244, 17.464], [5.277, 3.838, 19.082], [10.318, 1.374, 15.021], [1.444, 5.831, 15.714], [7.812, 4.899, 13.815], [5.099, 0.925, 19.131], [10.285, 4.095, 16.086], [7.161, 7.89, 14.838], [10.482, 7.033, 12.244], [3.951, 0.751, 17.474], [4.963, 9.367, 17.783], [1.692, 5.258, 13.394], [4.509, 9.766, 14.214], [7.966, 5.661, 20.973]]}, "run_times": ["melt and quench of 2 cells with the learned potential PET-MAD, 64 runs (170 atoms): 2,002 to 7,638 s each on 4 vCPUs (AMD EPYC, Intel Xeon).", "r²SCAN relaxation, 128 runs (170 atoms): 120 to 1,322 s each on 16 vCPUs (AMD EPYC, Intel Xeon).", "HSE06 single point, 4 runs (170 atoms): 693 to 792 s each on 16 vCPUs (AMD EPYC)."]}